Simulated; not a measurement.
{"material": "amorphous Ca₀.₆La₀.₄O₁.₂ on 4H-SiC", "family": "amorphous insulators on GaN and silicon carbide", "design": {"channel": "4H-SiC", "host": "Ca", "guest": "La", "share": 0.4, "nitrogen": 0}, "what": "one periodic stack of amorphous Ca₀.₆La₀.₄O₁.₂ and 4H-SiC(0001), with two interfaces", "formula": "Ca27La18C120H24O66Si120", "method": "Quenched from the melt with the learned potential PET-MAD, and partly relaxed in r²SCAN with the channel's inner planes held. The barriers use this stack's line-up, HSE06 edges for the channel, and dielectric-dependent PBE0 edges for the vibrating glass. The channel is two mirrored halves, whose backs are capped with hydrogen and face each other across a gap.", "check_against_measurements": {"summary": "Barriers for holes were compared with 18 photoemission values from three groups, mostly of simple oxides on GaN. A change of insulator within one group's values was 0.63 eV off, against 1.03 eV for predicting no change, but among the metal oxides alone it was hardly better than predicting no change. Barriers for electrons failed the same check (1.6 eV off, no better than no change), and oxynitrides, the interface's own dipole and the other properties are unchecked.", "properties": {"barrier for holes": {"bar": "missed, with an error in a change of 0.63 eV, where 0.5 was allowed and predicting no change gives 1.03", "least_change_taken_as_resolved": "0.65 eV"}}, "failed": {"barrier for electrons": "an error in a change of 1.63 eV, against a bar of 0.50 and 1.60 for predicting no change"}}, "known_limit": "Against 12 measured cases on GaN and SiC, ten of this method's conduction edges were within about 0.8 eV, as often high as low. MgO's was about 3 eV too low, and that of an oxide of Al and Ti 1.5 eV too high. So a change in the barrier for electrons between insulators was no better than predicting none.", "caveats": ["By our own rule, a cell is partly crystallised if its cations' strongest Bragg peak is over half a perfect crystal's. Glassy ones have 0.15 to 0.4 of it, and some lie between.", "The hybrid's gaps of these glasses can miss those of real films by about 2 eV either way. Silica's is 9.9 eV against a measured 8.9 (Afanas'ev and Stesmans, 2000), and MgO's barriers on GaN are 2.3 eV for holes and 0.1 for electrons, against a measured 1.2 and 2.8 (Supardan and colleagues, 2019)."], "quench_ps": 13.8, "partly_crystallised": false, "strongest_bragg_peak_of_the_cations": 0.25, "barriers_ev": {"electrons": -0.286, "holes": 1.833}, "r2scan_gap_at_one_k_point_ev": 1.669, "largest_force_left_ev_angstrom": 0.177, "structure_from_learned_potential": {"lattice_angstrom": [[9.228, 5.328, 0.0], [-9.228, 5.328, 0.0], [0.0, 0.0, 51.479]], "sites_fractional": [["Si", 0.0106, 0.5051, 0.5333], ["Si", 0.1635, 0.8351, 0.5337], ["Si", 0.0054, 0.0085, 0.5334], ["Si", 0.1659, 0.3275, 0.534], ["Si", 0.3351, 0.6674, 0.5327], ["Si", 0.3432, 0.1716, 0.5342], ["Si", 0.4988, 0.5038, 0.5343], ["Si", 0.6813, 0.8385, 0.5329], ["Si", 0.4938, 0.9897, 0.5327], ["Si", 0.6666, 0.3332, 0.5326], ["Si", 0.8327, 0.6649, 0.5242], ["Si", 0.8313, 0.1709, 0.5332], ["C", 0.1704, 0.6726, 0.5202], ["C", 0.3318, 0.9994, 0.5208], ["C", 0.1732, 0.167, 0.5206], ["C", 0.3316, 0.4983, 0.5209], ["C", 0.5069, 0.8309, 0.5205], ["C", 0.5039, 0.3395, 0.5207], ["C", 0.6661, 0.666, 0.5196], ["C", 0.8395, 0.0077, 0.5204], ["C", 0.6618, 0.164, 0.5206], ["C", 0.8377, 0.4991, 0.5205], ["C", 0.9983, 0.836, 0.5204], ["C", 0.0013, 0.3344, 0.5208], ["Si", 0.1679, 0.6679, 0.4838], ["Si", 0.3331, 0.9999, 0.484], ["Si", 0.168, 0.1671, 0.484], ["Si", 0.3325, 0.499, 0.4841], ["Si", 0.5014, 0.8331, 0.4838], ["Si", 0.4997, 0.334, 0.484], ["Si", 0.6651, 0.6663, 0.4827], ["Si", 0.8345, 0.0022, 0.4838], ["Si", 0.6652, 0.1656, 0.4838], ["Si", 0.8341, 0.4988, 0.4829], ["Si", 0.0007, 0.835, 0.4829], ["Si", 0.0007, 0.3334, 0.484], ["C", 0.1667, 0.5, 0.4713], ["C", 0.3333, 0.8333, 0.4713], ["C", 0.1667, 1.0, 0.4713], ["C", 0.3333, 0.3333, 0.4713], ["C", 0.5, 0.6667, 0.4713], ["C", 0.5, 0.1667, 0.4713], ["C", 0.6667, 0.5, 0.4713], ["C", 0.8333, 0.8333, 0.4713], ["C", 0.6667, 1.0, 0.4713], ["C", 0.8333, 0.3333, 0.4713], ["C", 0.0, 0.6667, 0.4713], ["C", 0.0, 0.1667, 0.4713], ["Si", 0.1667, 0.5, 0.4345], ["Si", 0.3333, 0.8333, 0.4345], ["Si", 0.1667, 1.0, 0.4345], ["Si", 0.3333, 0.3333, 0.4345], ["Si", 0.5, 0.6667, 0.4345], ["Si", 0.5, 0.1667, 0.4345], ["Si", 0.6667, 0.5, 0.4345], ["Si", 0.8333, 0.8333, 0.4345], ["Si", 0.6667, 1.0, 0.4345], ["Si", 0.8333, 0.3333, 0.4345], ["Si", 0.0, 0.6667, 0.4345], ["Si", 0.0, 0.1667, 0.4345], ["C", 0.1667, 0.6667, 0.4223], ["C", 0.3333, 0.0, 0.4223], ["C", 0.1667, 0.1667, 0.4223], ["C", 0.3333, 0.5, 0.4223], ["C", 0.5, 0.8333, 0.4223], ["C", 0.5, 0.3333, 0.4223], ["C", 0.6667, 0.6667, 0.4223], ["C", 0.8333, 0.0, 0.4223], ["C", 0.6667, 0.1667, 0.4223], ["C", 0.8333, 0.5, 0.4223], ["C", 0.0, 0.8333, 0.4223], ["C", 0.0, 0.3333, 0.4223], ["Si", 0.1667, 0.6667, 0.3856], ["Si", 0.3333, 0.0, 0.3856], ["Si", 0.1667, 0.1667, 0.3856], ["Si", 0.3333, 0.5, 0.3856], ["Si", 0.5, 0.8333, 0.3856], ["Si", 0.5, 0.3333, 0.3856], ["Si", 0.6667, 0.6667, 0.3856], ["Si", 0.8333, 0.0, 0.3856], ["Si", 0.6667, 0.1667, 0.3856], ["Si", 0.8333, 0.5, 0.3856], ["Si", 0.0, 0.8333, 0.3856], ["Si", 0.0, 0.3333, 0.3856], ["C", 1.0, 0.5, 0.3735], ["C", 0.1667, 0.8333, 0.3735], ["C", 0.0, 0.0, 0.3735], ["C", 0.1667, 0.3333, 0.3735], ["C", 0.3333, 0.6667, 0.3735], ["C", 0.3333, 0.1667, 0.3735], ["C", 0.5, 0.5, 0.3735], ["C", 0.6667, 0.8333, 0.3735], ["C", 0.5, 1.0, 0.3735], ["C", 0.6667, 0.3333, 0.3735], ["C", 0.8333, 0.6667, 0.3735], ["C", 0.8333, 0.1667, 0.3735], ["Si", 1.0, 0.5, 0.3367], ["Si", 0.1667, 0.8333, 0.3367], ["Si", 0.0, 0.0, 0.3367], ["Si", 0.1667, 0.3333, 0.3367], ["Si", 0.3333, 0.6667, 0.3367], ["Si", 0.3333, 0.1667, 0.3367], ["Si", 0.5, 0.5, 0.3367], ["Si", 0.6667, 0.8333, 0.3367], ["Si", 0.5, 1.0, 0.3367], ["Si", 0.6667, 0.3333, 0.3367], ["Si", 0.8333, 0.6667, 0.3367], ["Si", 0.8333, 0.1667, 0.3367], ["C", 0.1667, 0.6667, 0.3244], ["C", 0.3333, 0.0, 0.3244], ["C", 0.1667, 0.1667, 0.3244], ["C", 0.3333, 0.5, 0.3244], ["C", 0.5, 0.8333, 0.3244], ["C", 0.5, 0.3333, 0.3244], ["C", 0.6667, 0.6667, 0.3244], ["C", 0.8333, 0.0, 0.3244], ["C", 0.6667, 0.1667, 0.3244], ["C", 0.8333, 0.5, 0.3244], ["C", 0.0, 0.8333, 0.3244], ["C", 0.0, 0.3333, 0.3244], ["H", 0.1667, 0.6667, 0.3037], ["H", 0.3333, 0.0, 0.3037], ["H", 0.1667, 0.1667, 0.3037], ["H", 0.3333, 0.5, 0.3037], ["H", 0.5, 0.8333, 0.3037], ["H", 0.5, 0.3333, 0.3037], ["H", 0.6667, 0.6667, 0.3037], ["H", 0.8333, 0.0, 0.3037], ["H", 0.6667, 0.1667, 0.3037], ["H", 0.8333, 0.5, 0.3037], ["H", 0.0, 0.8333, 0.3037], ["H", 0.0, 0.3333, 0.3037], ["Si", 0.9985, 0.5013, 0.0005], ["Si", 0.1634, 0.8314, 0.9995], ["Si", 0.0012, 0.0028, 0.9985], ["Si", 0.1697, 0.3373, 0.9993], ["Si", 0.3314, 0.6673, 0.002], ["Si", 0.3315, 0.1638, 0.9993], ["Si", 0.503, 0.51, 0.9998], ["Si", 0.6707, 0.8387, 0.9998], ["Si", 0.4978, 0.998, 0.9984], ["Si", 0.6661, 0.3347, 0.9986], ["Si", 0.8335, 0.6706, 0.9991], ["Si", 0.8363, 0.1675, 0.9998], ["C", 0.1646, 0.6674, 0.0129], ["C", 0.3328, 0.9984, 0.0118], ["C", 0.1678, 0.1687, 0.0117], ["C", 0.334, 0.5014, 0.0129], ["C", 0.5012, 0.8356, 0.012], ["C", 0.4993, 0.3359, 0.0109], ["C", 0.6693, 0.6715, 0.0125], ["C", 0.836, 0.0025, 0.0126], ["C", 0.6654, 0.1667, 0.011], ["C", 0.8307, 0.5013, 0.0119], ["C", 0.9997, 0.8353, 0.0118], ["C", 0.0017, 0.3355, 0.0122], ["Si", 0.1666, 0.6669, 0.0492], ["Si", 0.3333, 0.9997, 0.0485], ["Si", 0.1666, 0.1668, 0.0484], ["Si", 0.3333, 0.5003, 0.0491], ["Si", 0.4999, 0.8337, 0.0488], ["Si", 0.4999, 0.3338, 0.0482], ["Si", 0.6675, 0.6676, 0.0488], ["Si", 0.8341, 0.0003, 0.0488], ["Si", 0.6662, 0.1666, 0.0482], ["Si", 0.8324, 0.5001, 0.0486], ["Si", 0.9997, 0.8338, 0.0485], ["Si", 0.0003, 0.3334, 0.0487], ["C", 0.1667, 0.5, 0.061], ["C", 0.3333, 0.8333, 0.061], ["C", 0.1667, 1.0, 0.061], ["C", 0.3333, 0.3333, 0.061], ["C", 0.5, 0.6667, 0.061], ["C", 0.5, 0.1667, 0.061], ["C", 0.6667, 0.5, 0.061], ["C", 0.8333, 0.8333, 0.061], ["C", 0.6667, 1.0, 0.061], ["C", 0.8333, 0.3333, 0.061], ["C", 0.0, 0.6667, 0.061], ["C", 0.0, 0.1667, 0.061], ["Si", 0.1667, 0.5, 0.0978], ["Si", 0.3333, 0.8333, 0.0978], ["Si", 0.1667, 1.0, 0.0978], ["Si", 0.3333, 0.3333, 0.0978], ["Si", 0.5, 0.6667, 0.0978], ["Si", 0.5, 0.1667, 0.0978], ["Si", 0.6667, 0.5, 0.0978], ["Si", 0.8333, 0.8333, 0.0978], ["Si", 0.6667, 1.0, 0.0978], ["Si", 0.8333, 0.3333, 0.0978], ["Si", 0.0, 0.6667, 0.0978], ["Si", 0.0, 0.1667, 0.0978], ["C", 0.1667, 0.6667, 0.1101], ["C", 0.3333, 0.0, 0.1101], ["C", 0.1667, 0.1667, 0.1101], ["C", 0.3333, 0.5, 0.1101], ["C", 0.5, 0.8333, 0.1101], ["C", 0.5, 0.3333, 0.1101], ["C", 0.6667, 0.6667, 0.1101], ["C", 0.8333, 0.0, 0.1101], ["C", 0.6667, 0.1667, 0.1101], ["C", 0.8333, 0.5, 0.1101], ["C", 0.0, 0.8333, 0.1101], ["C", 0.0, 0.3333, 0.1101], ["Si", 0.1667, 0.6667, 0.1467], ["Si", 0.3333, 0.0, 0.1467], ["Si", 0.1667, 0.1667, 0.1467], ["Si", 0.3333, 0.5, 0.1467], ["Si", 0.5, 0.8333, 0.1467], ["Si", 0.5, 0.3333, 0.1467], ["Si", 0.6667, 0.6667, 0.1467], ["Si", 0.8333, 0.0, 0.1467], ["Si", 0.6667, 0.1667, 0.1467], ["Si", 0.8333, 0.5, 0.1467], ["Si", 0.0, 0.8333, 0.1467], ["Si", 0.0, 0.3333, 0.1467], ["C", 1.0, 0.5, 0.1589], ["C", 0.1667, 0.8333, 0.1589], ["C", 0.0, 0.0, 0.1589], ["C", 0.1667, 0.3333, 0.1589], ["C", 0.3333, 0.6667, 0.1589], ["C", 0.3333, 0.1667, 0.1589], ["C", 0.5, 0.5, 0.1589], ["C", 0.6667, 0.8333, 0.1589], ["C", 0.5, 1.0, 0.1589], ["C", 0.6667, 0.3333, 0.1589], ["C", 0.8333, 0.6667, 0.1589], ["C", 0.8333, 0.1667, 0.1589], ["Si", 1.0, 0.5, 0.1956], ["Si", 0.1667, 0.8333, 0.1956], ["Si", 0.0, 0.0, 0.1956], ["Si", 0.1667, 0.3333, 0.1956], ["Si", 0.3333, 0.6667, 0.1956], ["Si", 0.3333, 0.1667, 0.1956], ["Si", 0.5, 0.5, 0.1956], ["Si", 0.6667, 0.8333, 0.1956], ["Si", 0.5, 1.0, 0.1956], ["Si", 0.6667, 0.3333, 0.1956], ["Si", 0.8333, 0.6667, 0.1956], ["Si", 0.8333, 0.1667, 0.1956], ["C", 0.1667, 0.6667, 0.2079], ["C", 0.3333, 0.0, 0.2079], ["C", 0.1667, 0.1667, 0.2079], ["C", 0.3333, 0.5, 0.2079], ["C", 0.5, 0.8333, 0.2079], ["C", 0.5, 0.3333, 0.2079], ["C", 0.6667, 0.6667, 0.2079], ["C", 0.8333, 0.0, 0.2079], ["C", 0.6667, 0.1667, 0.2079], ["C", 0.8333, 0.5, 0.2079], ["C", 0.0, 0.8333, 0.2079], ["C", 0.0, 0.3333, 0.2079], ["H", 0.1667, 0.6667, 0.2287], ["H", 0.3333, 0.0, 0.2287], ["H", 0.1667, 0.1667, 0.2287], ["H", 0.3333, 0.5, 0.2287], ["H", 0.5, 0.8333, 0.2287], ["H", 0.5, 0.3333, 0.2287], ["H", 0.6667, 0.6667, 0.2287], ["H", 0.8333, 0.0, 0.2287], ["H", 0.6667, 0.1667, 0.2287], ["H", 0.8333, 0.5, 0.2287], ["H", 0.0, 0.8333, 0.2287], ["H", 0.0, 0.3333, 0.2287], ["O", 0.951, 0.9271, 0.6205], ["O", 0.3362, 0.489, 0.9212], ["La", 0.856, 0.6514, 0.8464], ["O", 0.0481, 0.7246, 0.6603], ["Ca", 0.0122, 0.1866, 0.9416], ["O", 0.6358, 0.6576, 0.7435], ["Ca", 0.4303, 0.9675, 0.8072], ["La", 0.782, 0.5782, 0.7732], ["La", 0.7289, 0.8911, 0.7613], ["O", 0.9928, 0.3453, 0.6157], ["La", 0.4637, 0.5854, 0.8844], ["Ca", 0.5337, 0.7567, 0.5887], ["O", 0.3617, 0.4877, 0.8039], ["O", 0.7191, 0.8362, 0.5635], ["O", 0.0952, 0.805, 0.8685], ["La", 0.7891, 0.2854, 0.8223], ["Ca", 0.6299, 0.6226, 0.6978], ["O", 0.1691, 0.9713, 0.7016], ["O", 0.5002, 0.7942, 0.8585], ["Ca", 0.861, 0.4196, 0.5938], ["O", 0.2981, 0.752, 0.9197], ["Ca", 0.8268, 0.8468, 0.9402], ["O", 0.9445, 0.031, 0.907], ["O", 0.9416, 0.3717, 0.9233], ["O", 0.6773, 0.339, 0.564], ["O", 0.2148, 0.2388, 0.6309], ["Ca", 0.4831, 0.7284, 0.9439], ["O", 0.0133, 0.0108, 0.565], ["O", 0.2842, 0.964, 0.6236], ["O", 0.8757, 0.5248, 0.809], ["Ca", 0.4243, 0.4749, 0.762], ["La", 0.7369, 0.9778, 0.8791], ["O", 0.5717, 0.4059, 0.7805], ["O", 0.5048, 0.5329, 0.9687], ["La", 0.1055, 0.0271, 0.8748], ["O", 0.668, 0.9776, 0.6121], ["O", 0.8061, 0.4193, 0.8622], ["O", 0.8969, 0.2024, 0.8529], ["O", 0.1555, 0.3051, 0.5651], ["Ca", 0.9021, 0.7848, 0.5837], ["O", 0.1363, 0.8359, 0.565], ["O", 0.667, 0.3356, 0.9664], ["O", 0.1577, 0.8206, 0.9682], ["O", 0.6245, 0.1068, 0.8999], ["O", 0.332, 0.6689, 0.5642], ["Ca", 0.4027, 0.2521, 0.8091], ["Ca", 0.3823, 0.4778, 0.6418], ["O", 0.1831, 0.168, 0.8345], ["Ca", 0.7599, 0.0028, 0.6965], ["O", 0.5361, 0.1679, 0.8322], ["Ca", 0.1866, 0.4795, 0.59], ["Ca", 0.9726, 0.3807, 0.8814], ["La", 0.2095, 0.0611, 0.7456], ["O", 0.3175, 0.0511, 0.7842], ["O", 0.5777, 0.8884, 0.795], ["La", 0.8387, 0.5128, 0.9382], ["La", 0.1323, 0.9772, 0.6536], ["O", 0.4926, 0.9885, 0.9662], ["Ca", 0.6084, 0.1295, 0.588], ["Ca", 0.2728, 0.7495, 0.8759], ["O", 0.963, 0.242, 0.7985], ["Ca", 0.2078, 0.0944, 0.5947], ["O", 0.1813, 0.3489, 0.9678], ["Ca", 0.969, 0.7527, 0.6992], ["Ca", 0.7347, 0.8518, 0.6468], ["O", 0.817, 0.1746, 0.5648], ["Ca", 0.0099, 0.2248, 0.7567], ["La", 0.9169, 0.1104, 0.5988], ["O", 0.779, 0.7499, 0.8005], ["O", 0.3247, 0.1368, 0.9031], ["La", 0.7913, 0.5282, 0.6495], ["O", 0.6572, 0.2867, 0.6229], ["O", 0.2051, 0.5157, 0.8655], ["O", 0.6733, 0.8468, 0.9686], ["O", 0.8514, 0.1175, 0.6603], ["O", 0.6254, 0.4249, 0.9132], ["O", 0.3296, 0.1498, 0.9677], ["Ca", 0.5636, 0.4019, 0.5922], ["O", 0.6352, 0.7736, 0.91], ["O", 0.026, 0.5164, 0.5644], ["La", 0.4168, 0.3471, 0.9396], ["O", 0.5454, 0.882, 0.6708], ["O", 0.6128, 0.594, 0.6516], ["O", 0.0008, 0.0069, 0.9671], ["O", 0.5997, 0.5491, 0.8525], ["La", 0.56, 0.6984, 0.8211], ["Ca", 0.2831, 0.817, 0.5916], ["O", 0.773, 0.5323, 0.6942], ["O", 0.8432, 0.166, 0.9686], ["La", 0.1537, 0.3658, 0.8282], ["O", 0.8209, 0.8354, 0.6872], ["O", 0.4698, 0.957, 0.5638], ["O", 0.9975, 0.5101, 0.9694], ["O", 0.7918, 0.5806, 0.6047], ["O", 0.5077, 0.5276, 0.5656], ["O", 0.9856, 0.9999, 0.7667], ["O", 0.3724, 0.1859, 0.5655], ["Ca", 0.1659, 0.5255, 0.9417], ["O", 0.8754, 0.8942, 0.8516], ["La", 0.5653, 0.2583, 0.8791], ["Ca", 0.6842, 0.1579, 0.9424], ["Ca", 0.9635, 0.0078, 0.8117], ["O", 0.2365, 0.2826, 0.7468], ["O", 0.8008, 0.0847, 0.7365], ["La", 0.3021, 0.9555, 0.9366], ["La", 0.3024, 0.7343, 0.6601], ["Ca", 0.0633, 0.3063, 0.6537], ["Ca", 0.6445, 0.0955, 0.6463], ["O", 0.8313, 0.6735, 0.9673], ["O", 0.3472, 0.6553, 0.6195], ["O", 0.2556, 0.5158, 0.671]]}, "structure_after_r2scan": {"lattice_angstrom": [[9.228, 5.328, 0.0], [-9.228, 5.328, 0.0], [0.0, 0.0, 51.479]], "sites_fractional": [["Si", 0.0074, 0.5047, 0.5333], ["Si", 0.1632, 0.8355, 0.5338], ["Si", 0.0027, 0.007, 0.5334], ["Si", 0.1651, 0.3273, 0.5339], ["Si", 0.334, 0.6663, 0.5327], ["Si", 0.341, 0.171, 0.5339], ["Si", 0.4983, 0.5032, 0.5338], ["Si", 0.6784, 0.8382, 0.533], ["Si", 0.492, 0.9901, 0.5323], ["Si", 0.6654, 0.3324, 0.5324], ["Si", 0.8316, 0.6644, 0.524], ["Si", 0.831, 0.1696, 0.533], ["C", 0.1691, 0.6719, 0.5205], ["C", 0.3306, 0.9997, 0.5206], ["C", 0.1711, 0.1661, 0.5207], ["C", 0.3308, 0.4978, 0.5209], ["C", 0.5048, 0.8307, 0.5205], ["C", 0.5027, 0.3384, 0.5207], ["C", 0.6656, 0.6664, 0.5196], ["C", 0.8377, 0.0062, 0.5203], ["C", 0.6615, 0.1635, 0.5206], ["C", 0.8359, 0.4986, 0.5203], ["C", 0.9977, 0.8353, 0.5205], ["C", 0.0004, 0.3346, 0.5209], ["Si", 0.1678, 0.6678, 0.4839], ["Si", 0.3327, 0.9998, 0.484], ["Si", 0.1676, 0.1669, 0.4841], ["Si", 0.3323, 0.4987, 0.4841], ["Si", 0.5012, 0.833, 0.4839], ["Si", 0.4995, 0.3337, 0.484], ["Si", 0.6651, 0.6663, 0.4826], ["Si", 0.8343, 0.002, 0.4838], ["Si", 0.6649, 0.1653, 0.4839], ["Si", 0.8337, 0.4987, 0.4828], ["Si", 0.0005, 0.8347, 0.4828], ["Si", 0.0007, 0.3336, 0.4842], ["C", 0.1667, 0.5, 0.4713], ["C", 0.3333, 0.8333, 0.4713], ["C", 0.1667, 1.0, 0.4713], ["C", 0.3333, 0.3333, 0.4713], ["C", 0.5, 0.6667, 0.4713], ["C", 0.5, 0.1667, 0.4713], ["C", 0.6667, 0.5, 0.4713], ["C", 0.8333, 0.8333, 0.4713], ["C", 0.6667, 1.0, 0.4713], ["C", 0.8333, 0.3333, 0.4713], ["C", 0.0, 0.6667, 0.4713], ["C", 0.0, 0.1667, 0.4713], ["Si", 0.1667, 0.5, 0.4345], ["Si", 0.3333, 0.8333, 0.4345], ["Si", 0.1667, 1.0, 0.4345], ["Si", 0.3333, 0.3333, 0.4345], ["Si", 0.5, 0.6667, 0.4345], ["Si", 0.5, 0.1667, 0.4345], ["Si", 0.6667, 0.5, 0.4345], ["Si", 0.8333, 0.8333, 0.4345], ["Si", 0.6667, 1.0, 0.4345], ["Si", 0.8333, 0.3333, 0.4345], ["Si", 0.0, 0.6667, 0.4345], ["Si", 0.0, 0.1667, 0.4345], ["C", 0.1667, 0.6667, 0.4223], ["C", 0.3333, 0.0, 0.4223], ["C", 0.1667, 0.1667, 0.4223], ["C", 0.3333, 0.5, 0.4223], ["C", 0.5, 0.8333, 0.4223], ["C", 0.5, 0.3333, 0.4223], ["C", 0.6667, 0.6667, 0.4223], ["C", 0.8333, 0.0, 0.4223], ["C", 0.6667, 0.1667, 0.4223], ["C", 0.8333, 0.5, 0.4223], ["C", 0.0, 0.8333, 0.4223], ["C", 0.0, 0.3333, 0.4223], ["Si", 0.1667, 0.6667, 0.3856], ["Si", 0.3333, 0.0, 0.3856], ["Si", 0.1667, 0.1667, 0.3856], ["Si", 0.3333, 0.5, 0.3856], ["Si", 0.5, 0.8333, 0.3856], ["Si", 0.5, 0.3333, 0.3856], ["Si", 0.6667, 0.6667, 0.3856], ["Si", 0.8333, 0.0, 0.3856], ["Si", 0.6667, 0.1667, 0.3856], ["Si", 0.8333, 0.5, 0.3856], ["Si", 0.0, 0.8333, 0.3856], ["Si", 0.0, 0.3333, 0.3856], ["C", 1.0, 0.5, 0.3735], ["C", 0.1667, 0.8333, 0.3735], ["C", 0.0, 0.0, 0.3735], ["C", 0.1667, 0.3333, 0.3735], ["C", 0.3333, 0.6667, 0.3735], ["C", 0.3333, 0.1667, 0.3735], ["C", 0.5, 0.5, 0.3735], ["C", 0.6667, 0.8333, 0.3735], ["C", 0.5, 1.0, 0.3735], ["C", 0.6667, 0.3333, 0.3735], ["C", 0.8333, 0.6667, 0.3735], ["C", 0.8333, 0.1667, 0.3735], ["Si", 1.0, 0.5, 0.3367], ["Si", 0.1667, 0.8333, 0.3367], ["Si", 0.0, 0.0, 0.3367], ["Si", 0.1667, 0.3333, 0.3367], ["Si", 0.3333, 0.6667, 0.3367], ["Si", 0.3333, 0.1667, 0.3367], ["Si", 0.5, 0.5, 0.3367], ["Si", 0.6667, 0.8333, 0.3367], ["Si", 0.5, 1.0, 0.3367], ["Si", 0.6667, 0.3333, 0.3367], ["Si", 0.8333, 0.6667, 0.3367], ["Si", 0.8333, 0.1667, 0.3367], ["C", 0.1667, 0.6667, 0.3244], ["C", 0.3333, 0.0, 0.3244], ["C", 0.1667, 0.1667, 0.3244], ["C", 0.3333, 0.5, 0.3244], ["C", 0.5, 0.8333, 0.3244], ["C", 0.5, 0.3333, 0.3244], ["C", 0.6667, 0.6667, 0.3244], ["C", 0.8333, 0.0, 0.3244], ["C", 0.6667, 0.1667, 0.3244], ["C", 0.8333, 0.5, 0.3244], ["C", 0.0, 0.8333, 0.3244], ["C", 0.0, 0.3333, 0.3244], ["H", 0.1667, 0.6667, 0.3037], ["H", 0.3333, 0.0, 0.3037], ["H", 0.1667, 0.1667, 0.3037], ["H", 0.3333, 0.5, 0.3037], ["H", 0.5, 0.8333, 0.3037], ["H", 0.5, 0.3333, 0.3037], ["H", 0.6667, 0.6667, 0.3037], ["H", 0.8333, 0.0, 0.3037], ["H", 0.6667, 0.1667, 0.3037], ["H", 0.8333, 0.5, 0.3037], ["H", 0.0, 0.8333, 0.3037], ["H", 0.0, 0.3333, 0.3037], ["Si", 0.997, 0.4968, 0.9998], ["Si", 0.1631, 0.8312, 0.9995], ["Si", 0.9991, 0.9985, 0.9988], ["Si", 0.1654, 0.3321, 0.9993], ["Si", 0.3313, 0.6657, 0.008], ["Si", 0.329, 0.16, 0.9993], ["Si", 0.5028, 0.5062, 0.9997], ["Si", 0.6701, 0.8348, 0.9994], ["Si", 0.4972, 0.9982, 0.9984], ["Si", 0.6648, 0.3314, 0.9986], ["Si", 0.833, 0.6667, 0.999], ["Si", 0.8354, 0.1643, 0.9995], ["C", 0.1637, 0.665, 0.0126], ["C", 0.3322, 0.9965, 0.0119], ["C", 0.1659, 0.1656, 0.0116], ["C", 0.3326, 0.4986, 0.0126], ["C", 0.5005, 0.8337, 0.0118], ["C", 0.4979, 0.333, 0.0106], ["C", 0.6683, 0.6684, 0.0122], ["C", 0.8337, 0.9989, 0.0124], ["C", 0.6653, 0.1645, 0.0109], ["C", 0.8308, 0.4983, 0.0115], ["C", 0.9989, 0.8322, 0.0118], ["C", 0.0, 0.3326, 0.0121], ["Si", 0.1654, 0.6663, 0.0497], ["Si", 0.3331, 0.9998, 0.0485], ["Si", 0.1658, 0.166, 0.0483], ["Si", 0.3329, 0.4988, 0.0497], ["Si", 0.5009, 0.8343, 0.0495], ["Si", 0.5001, 0.3333, 0.0481], ["Si", 0.6681, 0.6672, 0.0486], ["Si", 0.834, 0.9996, 0.0486], ["Si", 0.6662, 0.1666, 0.0481], ["Si", 0.8321, 0.4991, 0.0484], ["Si", 0.9996, 0.8337, 0.0484], ["Si", 0.9994, 0.3324, 0.0486], ["C", 0.1667, 0.5, 0.061], ["C", 0.3333, 0.8333, 0.061], ["C", 0.1667, 1.0, 0.061], ["C", 0.3333, 0.3333, 0.061], ["C", 0.5, 0.6667, 0.061], ["C", 0.5, 0.1667, 0.061], ["C", 0.6667, 0.5, 0.061], ["C", 0.8333, 0.8333, 0.061], ["C", 0.6667, 1.0, 0.061], ["C", 0.8333, 0.3333, 0.061], ["C", 0.0, 0.6667, 0.061], ["C", 0.0, 0.1667, 0.061], ["Si", 0.1667, 0.5, 0.0978], ["Si", 0.3333, 0.8333, 0.0978], ["Si", 0.1667, 1.0, 0.0978], ["Si", 0.3333, 0.3333, 0.0978], ["Si", 0.5, 0.6667, 0.0978], ["Si", 0.5, 0.1667, 0.0978], ["Si", 0.6667, 0.5, 0.0978], ["Si", 0.8333, 0.8333, 0.0978], ["Si", 0.6667, 1.0, 0.0978], ["Si", 0.8333, 0.3333, 0.0978], ["Si", 0.0, 0.6667, 0.0978], ["Si", 0.0, 0.1667, 0.0978], ["C", 0.1667, 0.6667, 0.1101], ["C", 0.3333, 0.0, 0.1101], ["C", 0.1667, 0.1667, 0.1101], ["C", 0.3333, 0.5, 0.1101], ["C", 0.5, 0.8333, 0.1101], ["C", 0.5, 0.3333, 0.1101], ["C", 0.6667, 0.6667, 0.1101], ["C", 0.8333, 0.0, 0.1101], ["C", 0.6667, 0.1667, 0.1101], ["C", 0.8333, 0.5, 0.1101], ["C", 0.0, 0.8333, 0.1101], ["C", 0.0, 0.3333, 0.1101], ["Si", 0.1667, 0.6667, 0.1467], ["Si", 0.3333, 0.0, 0.1467], ["Si", 0.1667, 0.1667, 0.1467], ["Si", 0.3333, 0.5, 0.1467], ["Si", 0.5, 0.8333, 0.1467], ["Si", 0.5, 0.3333, 0.1467], ["Si", 0.6667, 0.6667, 0.1467], ["Si", 0.8333, 0.0, 0.1467], ["Si", 0.6667, 0.1667, 0.1467], ["Si", 0.8333, 0.5, 0.1467], ["Si", 0.0, 0.8333, 0.1467], ["Si", 0.0, 0.3333, 0.1467], ["C", 1.0, 0.5, 0.1589], ["C", 0.1667, 0.8333, 0.1589], ["C", 0.0, 0.0, 0.1589], ["C", 0.1667, 0.3333, 0.1589], ["C", 0.3333, 0.6667, 0.1589], ["C", 0.3333, 0.1667, 0.1589], ["C", 0.5, 0.5, 0.1589], ["C", 0.6667, 0.8333, 0.1589], ["C", 0.5, 1.0, 0.1589], ["C", 0.6667, 0.3333, 0.1589], ["C", 0.8333, 0.6667, 0.1589], ["C", 0.8333, 0.1667, 0.1589], ["Si", 1.0, 0.5, 0.1956], ["Si", 0.1667, 0.8333, 0.1956], ["Si", 0.0, 0.0, 0.1956], ["Si", 0.1667, 0.3333, 0.1956], ["Si", 0.3333, 0.6667, 0.1956], ["Si", 0.3333, 0.1667, 0.1956], ["Si", 0.5, 0.5, 0.1956], ["Si", 0.6667, 0.8333, 0.1956], ["Si", 0.5, 1.0, 0.1956], ["Si", 0.6667, 0.3333, 0.1956], ["Si", 0.8333, 0.6667, 0.1956], ["Si", 0.8333, 0.1667, 0.1956], ["C", 0.1667, 0.6667, 0.2079], ["C", 0.3333, 0.0, 0.2079], ["C", 0.1667, 0.1667, 0.2079], ["C", 0.3333, 0.5, 0.2079], ["C", 0.5, 0.8333, 0.2079], ["C", 0.5, 0.3333, 0.2079], ["C", 0.6667, 0.6667, 0.2079], ["C", 0.8333, 0.0, 0.2079], ["C", 0.6667, 0.1667, 0.2079], ["C", 0.8333, 0.5, 0.2079], ["C", 0.0, 0.8333, 0.2079], ["C", 0.0, 0.3333, 0.2079], ["H", 0.1667, 0.6667, 0.2287], ["H", 0.3333, 0.0, 0.2287], ["H", 0.1667, 0.1667, 0.2287], ["H", 0.3333, 0.5, 0.2287], ["H", 0.5, 0.8333, 0.2287], ["H", 0.5, 0.3333, 0.2287], ["H", 0.6667, 0.6667, 0.2287], ["H", 0.8333, 0.0, 0.2287], ["H", 0.6667, 0.1667, 0.2287], ["H", 0.8333, 0.5, 0.2287], ["H", 0.0, 0.8333, 0.2287], ["H", 0.0, 0.3333, 0.2287], ["O", 0.9252, 0.9113, 0.6216], ["O", 0.3256, 0.4616, 0.9208], ["La", 0.8376, 0.6105, 0.8424], ["O", 0.0127, 0.7151, 0.6613], ["Ca", 0.0138, 0.172, 0.9418], ["O", 0.5846, 0.6298, 0.7443], ["Ca", 0.4158, 0.9225, 0.8052], ["La", 0.7099, 0.5241, 0.7725], ["La", 0.7172, 0.8691, 0.7617], ["O", 0.9786, 0.3373, 0.6159], ["La", 0.4634, 0.5528, 0.8846], ["Ca", 0.5273, 0.7351, 0.5894], ["O", 0.3216, 0.5561, 0.8017], ["O", 0.7114, 0.8344, 0.5637], ["O", 0.0763, 0.7695, 0.8668], ["La", 0.7604, 0.2329, 0.8199], ["Ca", 0.5856, 0.6036, 0.6985], ["O", 0.1352, 0.9609, 0.7028], ["O", 0.4836, 0.7511, 0.8599], ["Ca", 0.8519, 0.4222, 0.5947], ["O", 0.2902, 0.7292, 0.9204], ["Ca", 0.8223, 0.835, 0.9408], ["O", 0.9361, 0.012, 0.9065], ["O", 0.9262, 0.3549, 0.9224], ["O", 0.6758, 0.3378, 0.5639], ["O", 0.1809, 0.2129, 0.6321], ["Ca", 0.4768, 0.7024, 0.9431], ["O", 0.0068, 0.0062, 0.5652], ["O", 0.2667, 0.9424, 0.6252], ["O", 0.8197, 0.4657, 0.8047], ["Ca", 0.3678, 0.4763, 0.7634], ["La", 0.7201, 0.9407, 0.8788], ["O", 0.4929, 0.4078, 0.7884], ["O", 0.4978, 0.525, 0.9685], ["La", 0.0879, 0.9914, 0.8731], ["O", 0.6526, 0.9665, 0.6124], ["O", 0.789, 0.3786, 0.8585], ["O", 0.8715, 0.1488, 0.8499], ["O", 0.1551, 0.3062, 0.5651], ["Ca", 0.8863, 0.778, 0.5841], ["O", 0.1389, 0.8411, 0.5653], ["O", 0.6631, 0.3288, 0.9661], ["O", 0.1577, 0.8158, 0.9683], ["O", 0.6312, 0.0925, 0.8988], ["O", 0.3309, 0.6653, 0.5643], ["Ca", 0.3717, 0.1973, 0.8101], ["Ca", 0.3463, 0.4619, 0.6418], ["O", 0.1654, 0.1478, 0.834], ["Ca", 0.7063, 0.9895, 0.6981], ["O", 0.506, 0.1183, 0.8319], ["Ca", 0.1694, 0.475, 0.589], ["Ca", 0.9377, 0.3245, 0.8803], ["La", 0.188, 0.0506, 0.746], ["O", 0.3197, 0.0233, 0.7808], ["O", 0.6221, 0.913, 0.8005], ["La", 0.8341, 0.5023, 0.9378], ["La", 0.1137, 0.9717, 0.6536], ["O", 0.4933, 0.9868, 0.9664], ["Ca", 0.6156, 0.1275, 0.5868], ["Ca", 0.2512, 0.7078, 0.8759], ["O", 0.9611, 0.2383, 0.7981], ["Ca", 0.199, 0.0717, 0.5932], ["O", 0.1776, 0.3449, 0.9678], ["Ca", 0.9285, 0.7467, 0.7], ["Ca", 0.7086, 0.8469, 0.6481], ["O", 0.8181, 0.1709, 0.5646], ["Ca", 0.9812, 0.2072, 0.7562], ["La", 0.91, 0.1028, 0.5994], ["O", 0.7608, 0.7154, 0.7982], ["O", 0.3163, 0.108, 0.9024], ["La", 0.7584, 0.5203, 0.6498], ["O", 0.6386, 0.2796, 0.6222], ["O", 0.1711, 0.4742, 0.8662], ["O", 0.6644, 0.8382, 0.9681], ["O", 0.8109, 0.1042, 0.6622], ["O", 0.6157, 0.403, 0.9114], ["O", 0.3239, 0.1408, 0.9677], ["Ca", 0.5477, 0.388, 0.5912], ["O", 0.6294, 0.7418, 0.9107], ["O", 0.016, 0.5171, 0.5646], ["La", 0.4201, 0.3338, 0.9401], ["O", 0.4999, 0.8764, 0.6712], ["O", 0.5786, 0.584, 0.6514], ["O", 0.9955, 0.9973, 0.9673], ["O", 0.581, 0.5111, 0.8505], ["La", 0.5491, 0.6734, 0.8204], ["Ca", 0.287, 0.8147, 0.5908], ["O", 0.7366, 0.5235, 0.6947], ["O", 0.8452, 0.1623, 0.9682], ["La", 0.1514, 0.3624, 0.8268], ["O", 0.7701, 0.8222, 0.6903], ["O", 0.466, 0.9598, 0.5635], ["O", 0.0024, 0.5073, 0.9686], ["O", 0.7731, 0.5748, 0.605], ["O", 0.5085, 0.5266, 0.5652], ["O", 0.9681, 0.9907, 0.7674], ["O", 0.3664, 0.1846, 0.5654], ["Ca", 0.1509, 0.5005, 0.9384], ["O", 0.8544, 0.8553, 0.8516], ["La", 0.5515, 0.2276, 0.8775], ["Ca", 0.6875, 0.1519, 0.9415], ["Ca", 0.924, 0.0065, 0.8151], ["O", 0.2087, 0.2696, 0.747], ["O", 0.7656, 0.0635, 0.7384], ["La", 0.3031, 0.94, 0.9365], ["La", 0.2653, 0.7225, 0.6582], ["Ca", 0.0256, 0.29, 0.6553], ["Ca", 0.606, 0.0797, 0.6453], ["O", 0.8285, 0.6647, 0.9671], ["O", 0.3266, 0.6453, 0.6191], ["O", 0.2181, 0.5008, 0.6703]]}, "definitions": "The barrier for holes is the channel's valence edge less the insulator's, and that for electrons is the insulator's conduction edge less the channel's. By our own rule, the glass's valence edge passes over one filled level for every 20 anions, which in oxides usually puts it 0.2 to 0.7 eV under the highest, and with nitrogen can put it further. Its conduction edge passes over up to as many empty levels that are spread over fewer than ten atoms.", "run_times": ["r²SCAN and HSE06 on the channel's crystal (8 atoms): 8 s on 16 vCPUs (Intel Xeon).", "melt, quench and vibrations of the glass with PET-MAD, 6 runs (99 atoms): 1,885 to 1,964 s each on 4 vCPUs (AMD EPYC).", "r²SCAN relaxation of the glass in the DFT code, 6 runs (99 atoms): 185 to 927 s each on 16 vCPUs (AMD EPYC, Intel Xeon).", "levels of the glass in the DFT code, once with HSE06 and twice with dielectric-dependent PBE0, 6 runs (99 atoms): 221 to 698 s each on 16 vCPUs (AMD EPYC).", "melt and quench of the insulator on the channel with PET-MAD, 10 runs (279 atoms): 1,130 to 1,645 s each on 16 vCPUs (AMD EPYC, Intel Xeon).", "r²SCAN relaxation of the stack in the DFT code, 10 runs (375 atoms): 328 to 1,493 s each on 16 vCPUs (Intel Xeon)."]}